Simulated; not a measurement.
{"formula": "Rb2MoO3(SeO3)", "space_group": "Pnma", "property": "orbital make-up of the electronic states", "method": {"name": "r²SCAN, with Löwdin's projections of the states", "program": "our DFT code", "known_error": "In our tests on 61 crystals, our DFT code and VASP agreed within 0.05 eV on a centre and 1 point on a share nine times in ten, but another choice of orbitals often changes a share by 10 to 60% of itself, and typically moves a centre by 0.1 eV, or by 0.3 for an early metal's d and 0.7 for a metal's p."}, "notes": ["Our DFT code projects the states on free atoms' orbitals, made orthogonal by Löwdin's method, and our own script averages over energy, so counts and shares are approximate.", "A shell's centre is the mean energy of the middle 80% of its filled states, over all its element's atoms, and its marks are the means around their 10% and 90% points. Its count includes its share of the bonds, so a formally empty shell has one too.", "What a shell has below the lowest energy that is counted, as in the 2s bands of N, O and F, is left out, so its count can be short.", "Energies are from the valence-band top, and states are counted down to −12 eV, or −17 for Rb 4p. A shell may have gaps between its marks, so its centre is a mean and needn't be a level. Weight in a distant band can pull a mark far out, and the centre too.", "The shares of the highest filled and the lowest empty state are means over any states that are degenerate with them. Those within 0.3 eV can differ, since a flatter band nearby can outweigh that state.", "The rest of the states lies in shells that aren't named, such as most elements' outer s, or in no orbital, as between the atoms. Most metals' empty p shells aren't projected on, so their neighbours' counts and shares take in part of that weight.", "These states are calculated without spin–orbit coupling, which would split Rb 4p and Se 4p.", "The remaining notes are on the crystal's structure and ground state.", "In a wide-gap oxide of Ti, V, Nb, Ta, Mo or W, the gap in r²SCAN is typically 0 to 15% below the measured edge of absorption, by our tests."], "structure": {"cell": {"a": 7.811, "b": 6.204, "c": 14.424}, "sites": [["Rb", "4c", 0.1266, 0.25, 0.0328], ["Rb", "4c", 0.1578, 0.25, 0.2993], ["Mo", "4c", 0.1013, 0.25, 0.7691], ["Se", "4c", 0.0826, 0.25, 0.5623], ["O", "4c", 0.2578, 0.25, 0.4981], ["O", "4c", 0.329, 0.25, 0.7778], ["O", "8d", 0.0469, 0.0253, 0.8349], ["O", "8d", 0.1111, 0.0481, 0.6438]], "relaxed_in": "r²SCAN", "starting_structure": "a measured one from the Crystallography Open Database"}, "values": {"filled_shells": {"Rb 4p": {"electrons_per_atom": 6.0, "centre_eV": -8.49, "lower_mark_eV": -8.8, "upper_mark_eV": -8.2}, "Mo 4d": {"electrons_per_atom": 3.4, "centre_eV": -3.69, "lower_mark_eV": -5.2, "upper_mark_eV": -2.8}, "Se 4p": {"electrons_per_atom": 2.2, "centre_eV": -4.29, "lower_mark_eV": -6.2, "upper_mark_eV": -1.2}, "O 2p": {"electrons_per_atom": 4.8, "centre_eV": -2.03, "lower_mark_eV": -4.9, "upper_mark_eV": -0.4}}, "shares_within_0.3_eV_of_the_valence_band_top_percent": {"O 2p": 84, "Se 4p": 7, "the rest": 9}, "shares_within_0.3_eV_of_the_conduction_band_bottom_percent": {"Mo 4d": 60, "O 2p": 35, "Se 4p": 1, "the rest": 5}, "shares_of_the_highest_filled_state_percent": {"O 2p": 78, "Se 4p": 9, "the rest": 12}, "shares_of_the_lowest_empty_state_percent": {"Mo 4d": 61, "O 2p": 32, "Se 4p": 1, "the rest": 6}}, "ground_state": {"method": "r²SCAN", "program": "our DFT code", "energy_above_hull_meV_per_atom": 0, "magnetic_order": "none"}, "notes_on_the_results": {"notes": ["The highest energy at which Rb 4p holds most of the states is −8.10 eV, and the next band begins 2.55 eV above that."]}, "run_times": {"this_property": ["Our DFT code, r²SCAN single point with density of states (40 atoms, 48 k-points, 252-point k-mesh for the density of states): 84 s on 16 vCPUs (AMD EPYC)."]}}